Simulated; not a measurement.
{"formula": "Cu2CdSnS4", "space_group": "I-42m", "property": "point defect", "of": {"defect": "F on S's site"}, "method": {"name": "r²SCAN supercell at one k-point, searched from several starting structures in PBEsol, corrected for its size, and set against HSE06's band edges, with the energies of the states that are stable or nearly so from a larger supercell of 128 atoms", "program": "VASP 6.6.1, with our DFT code for the band edges and the permittivity, and pydefect 0.10.1 for the correction", "known_error": "Twenty donors' levels were 0.15 eV from measured ones on average, but the seven deeper than 0.1 eV were 0.4 off and the worst 1.4; formation energies were 0.5 eV off for Schottky and Frenkel pairs, nearly all in halides, and a like calculation of neutral oxygen vacancies was 0.8 eV off; those tests had no larger supercell."}, "notes": ["F₂ is taken as no richer than at 1000 K and 1 bar, and all else is at 0 K.", "Only the nearest neighbours are listed, so longer bonds may be left out.", "The remaining notes are on the crystal's structure and ground state.", "r²SCAN puts Cu's and Ag's filled d levels too high, so such a compound's gap is typically 0.6 to 1.1 eV too narrow, and can close."], "caution": "Some of these results are doubtful; see the notes after them.", "values": {"host_band_gap_eV": 1.06, "stable_charges": [1, -1], "transition_levels": [{"charges": "+1/-1", "above_valence_band_eV": 0.84, "below_conduction_band_eV": 0.22}], "formation_energy_with_fermi_level_at_valence_band_top_eV": {"+1": 0.49, "0": 1.49, "-1": 2.17}, "formation_energy_with_fermi_level_in_mid_gap_eV": 1.02, "growth_for_these_energies": {"favours_the_defect": "most", "chemical_potentials_from_elements_at_0_K_eV": {"F": -3.53, "S": -0.84}, "in_equilibrium_with": ["the phases into which the crystal would decompose, in its place", "elemental Cu", "solid CdS from the Materials Project", "solid Cu₃SnS₄ from Alexandria", "solid SnF₂ from the Materials Project"]}}, "structure": {"cell": {"a": 5.582, "c": 10.882}, "sites": [["Cu", "4d", 0, 0.5, 0.25], ["Cd", "2a", 0, 0, 0], ["Sn", "2b", 0, 0, 0.5], ["S", "8i", 0.2416, 0.2416, 0.3603]], "relaxed_in": "r²SCAN", "starting_structure": "a calculated one from the Materials Project"}, "ground_state": {"method": "r²SCAN", "program": "our DFT code", "energy_above_hull_meV_per_atom": 6, "magnetic_order": "none"}, "notes_on_the_results": {"notes": ["Charges from +1 to −1 were calculated, in a supercell of 48 atoms whose images lie 10.4 Å apart. There, at one mean-value k-point, away from Γ, VASP relaxed eleven defect structures with PBEsol, and then, with r²SCAN, the best at each charge that the defect held. A relaxation stops, often at its first step in the second functional, once it is predicted to gain under 4 meV more in the first or 8 meV in the second, and that gain is counted. One that runs out of steps may have up to 50 meV left. The size correction (after Kumagai and Oba) uses a static permittivity of 11.6 to 11.7 by axis, from our DFT code's perturbation theory with r²SCAN. That functional gives this crystal a direct gap of only 0.29 eV, so the permittivity is a rough one, from a coarse k-mesh that avoids the points of high symmetry.", "Aligned by the mean electrostatic potential, HSE06's valence-band top lies 0.64 eV below r²SCAN's, and its conduction-band bottom 0.12 eV above r²SCAN's, whose gap is 0.31 eV with the supercell's settings. These values leave out spin–orbit coupling, which narrows the ground state's gap by 0.03 eV. Unless it is said below, a deep level stays put while those edges move, so its depth changes by that edge's shift.", "With r²SCAN, VASP also relaxed the states that are stable or nearly so in a larger supercell, of 128 atoms whose images lie 15.6 Å apart, and corrected them likewise. That changed their energies by +0.02 eV at +1, −0.07 eV at 0, +0.04 eV at 0 with the electron trapped and 0.00 eV at −1. The results include those changes, while the structures, the relaxation that follows a capture and any other state's energy are the first cell's. Counting from the valence-band top, the first cell alone gave (+1/−1) at 0.85 eV.", "The level (+1/−1) takes more than one electron at once (negative U), and there the charge 0 lies 0.16 eV higher.", "At a charge of +1, it has 1 Sn at 2.03 Å and 1 Cd at 2.36 Å, where S had 2 Cu at 2.31 Å, 1 Sn at 2.44 Å and 1 Cd at 2.54 Å (of which 2 Cu are now 3.43 Å away), and lies 0.8 Å off the site. At a charge of −1, it has 1 Cd at 2.23 Å and 2 Cu at 2.29 to 2.34 Å, where S had 2 Cu at 2.31 Å, 1 Sn at 2.44 Å and 1 Cd at 2.54 Å (of which 1 Sn is now 2.88 Å away), and lies 0.9 Å off the site.", "These energies put the crystal 6 meV per atom above its competing phases of other formulas, which is within the functional's error, so it is taken as level with them, which narrows the chemical potentials' range or fixes them.", "The following capture's numbers are only for information, and aren't settled, since its level may in truth be shallow. At a charge of −1 the defect can capture a hole from the valence-band top, which frees 0.69 eV. Its luminescence isn't settled, since with the atoms held the charge of 0 didn't stay on the defect, so these numbers are only for information. The atoms then move, by 8.3 amu^½ Å in mass-weighted distance, and give 0.02 eV to phonons, so the emission peaks at 0.67 eV. They relax too little within the cell for the phonons' energy to be told from noise, but by a classical estimate the band is 0.07 eV wide at half its height at 300 K. The two states' parabolas cross 7.2 eV up, which is the classical barrier to capture without light. Any error in HSE06's gap passes into these energies. This capture is at the level (0/−1), 0.69 eV above the valence-band top and 0.38 eV below the conduction-band bottom. That isn't among the levels above, since the state at a charge of 0 misses being stable by 0.16 eV where it comes nearest. In that state, with one unpaired electron and 51% of the atoms' spin on one Sn and two S, it has 1 Cd at 2.22 Å and 1 Sn at 2.25 Å, where S had 2 Cu at 2.31 Å, 1 Sn at 2.44 Å and 1 Cd at 2.54 Å (of which 2 Cu are now 2.86 to 3.19 Å away), and lies 0.5 Å off the site."]}, "run_times": {"this_property": ["Our DFT code, HSE06 single point with band energies (8 atoms, 5×5×5 k-mesh, bands at 2 k-points): 56 s on 16 vCPUs (AMD EPYC).", "Our DFT code, r²SCAN single point with band energies (8 atoms, 147 k-points, bands at 4 k-points): 10 s on 4 vCPUs (AMD EPYC).", "Our DFT code, r²SCAN DFPT permittivity and Born charges with their ground state (8 atoms, 75 k-points): 9.0 min on 4 vCPUs (AMD EPYC).", "Our DFT code, r²SCAN DFPT Γ-point phonons with their ground state (8 atoms, 75 k-points): 8.0 min on 16 vCPUs (AMD EPYC).", "pydefect, finite-size charge corrections, 17 runs: 2 to 4 s each on 4 vCPUs, summing to 47 s.", "Its runs, timed or not, include those on the perfect crystal, and any on an element, but not those behind its hull of competing phases."]}}